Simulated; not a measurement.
{"formula": "BaLu2O4", "space_group": "Fd-3m", "property": "elastic stiffness", "method": {"name": "r²SCAN, from the stresses under strains of about 1% with the atoms relaxed, at 0 K", "program": "dft", "known_error": "In our tests of r²SCAN on semiconductors and insulators without moments, the bulk modulus was typically 6% from the measured one (167 crystals), and the shear modulus 4%, mostly too high (57)."}, "notes": ["The constants are the independent ones, in Voigt's notation.", "The first three moduli are a polycrystal's, as Hill's means of Reuss's and Voigt's bounds, and they give the sound speeds and the Debye temperature. The hydrostatic bulk modulus is a single crystal's, in the limit of zero pressure. The minimum conductivity is Cahill's estimate of what vibrations alone would carry in the same solid fully disordered, at high temperature, and isn't the crystal's.", "An elastically stable crystal can still have unstable vibrations.", "The remaining notes are on the crystal's structure and ground state.", "The gap in r²SCAN is typically 20 to 30% too narrow, by our tests."], "caution": "The crystal's structure or ground state is in some doubt; see the notes after the results.", "values": {"bulk_modulus_GPa": 120, "shear_modulus_GPa": 34.6, "young_modulus_GPa": 94.7, "poisson_ratio": 0.37, "elastically_stable": true, "elastic_constants_GPa": {"C11": 146, "C12": 107, "C44": 50.8}, "density_g_per_cm3": 7.81, "hydrostatic_bulk_modulus_GPa": 120, "bulk_modulus_bounds_GPa": [120, 120], "shear_modulus_bounds_GPa": [30.9, 38.3], "universal_anisotropy_index": 1.2, "bulk_over_shear_modulus": 3.46, "young_moduli_along_x_y_z_GPa": [55.5, 55.5, 55.5], "linear_compressibilities_along_x_y_z_per_TPa": [2.78, 2.78, 2.78], "longitudinal_sound_speed_km_per_s": 4.61, "transverse_sound_speed_km_per_s": 2.11, "mean_sound_speed_km_per_s": 2.37, "debye_temperature_K": 276, "minimum_lattice_thermal_conductivity_W_per_m_K": 0.75}, "structure": {"origin_choice": 2, "cell": {"a": 9.787}, "sites": [["Ba", "8a", 0.125, 0.125, 0.125], ["Lu", "16d", 0.5, 0.5, 0.5], ["O", "32e", 0.2714, 0.2714, 0.2714]], "relaxed_in": "r²SCAN", "starting_structure": "a calculated one from the Open Quantum Materials Database"}, "ground_state": {"method": "r²SCAN", "program": "dft", "energy_above_hull_meV_per_atom": 45, "magnetic_order": "none"}, "notes_on_the_results": {"notes": ["The remaining notes are on the crystal's structure and ground state.", "Another structure of this formula, one from the Materials Project in space group Pnma, lies 45 meV per atom below the crystal."]}, "run_times": {"this_property": ["r²SCAN relaxation in a fixed cell for the elastic constants, 2 runs (14 atoms, 5×5×5 k-mesh, 4 steps): 13 s each on 16 vCPUs (AMD EPYC).", "r²SCAN relaxation in a fixed cell for the elastic constants (14 atoms, 5×5×5 k-mesh, 1 step): 11 s on 4 vCPUs (AMD EPYC).", "Together these used 7.7 vCPU-minutes."]}}